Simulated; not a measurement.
{"formula": "MgAg2Zn", "space_group": "Fm-3m", "property": "surface energy and work function", "of": {"face": "(1 1 1)", "terminations": ["Ag, with Zn at 0.93 Å beneath it as cut", "Mg, with Ag at 0.93 Å beneath it as cut"]}, "method": {"name": "r²SCAN on a slab", "program": "dft", "known_error": "In our r²SCAN tests, work functions were 0.2 eV too low on average and up to 0.7 (37 faces of 16 crystals), and five elements' mean surface energies within 21% of measurement; compounds' are untested."}, "notes": ["The surface stress is rough: in our test on one face of a metal, it went from 0.8 to 1.9 N/m with the mesh and the thickness.", "The cut breaks 22.4 Mg–Ag (2.78 Å), 16.8 Ag–Ag (3.21 Å), 16.8 Mg–Zn (3.21 Å) and 11.2 Ag–Zn (2.78 Å) bonds per nm², for the two new faces together.", "The slab's two sides differ, so its energy and stress are their means, and any pair of numbers is in the order of the terminations.", "The slab is bare and stoichiometric. A learned potential (PET-OMat) chose its cut and starting positions, from which r²SCAN relaxed it, with its middle held. A reconstruction may have been missed, and no other thickness was tried."], "structure": {"cell": {"a": 6.421}, "sites": [["Mg", "4a", 0, 0, 0], ["Ag", "8c", 0.25, 0.25, 0.25], ["Zn", "4b", 0.5, 0.5, 0.5]], "relaxed_in": "r²SCAN", "starting_structure": "a measured one from the Crystallography Open Database", "slab": {"atoms": 16, "thickness_A": 14.8, "surface_cell": {"a": 4.54, "b": 4.54, "gamma": 120.0}}}, "values": {"mean_surface_energy_J_per_m2": 1.11, "work_function_eV": [4.01, 3.45], "mean_tensile_surface_stress_averaged_over_directions_N_per_m": 1.3, "outer_atoms_move_out_from_slab_middle_A": [{"Ag": -0.2}, {"Mg": -0.06}]}, "ground_state": {"method": "r²SCAN", "program": "dft", "energy_above_hull_meV_per_atom": 4, "magnetic_order": "none"}, "notes_on_the_results": {"notes": ["Another cut of this face gives 1.11 J/m², as the mean of its two sides.", "Another cut of this face gives 1.17 J/m²."]}, "run_times": {"this_property": ["The learned potential PET-OMat, first guess at the structure, which DFT may not use (4 atoms): 7 s on 4 vCPUs (AMD EPYC).", "The learned potential PET-OMat, screening and relaxations of candidate slabs, 3 runs (at most 112 atoms): from 25 s (1 face) to 79 s (8 faces) on 16 vCPUs, summing to 2.4 min.", "r²SCAN relaxation in a fixed cell, 7 runs (cell with vacuum): from 12 s (16 atoms, 64 k-points, 4 steps) to 88 s (40 atoms, 32 k-points, 6 steps) on 16 vCPUs (AMD EPYC), summing to 5.0 min.", "r²SCAN single point, 6 runs (cell with vacuum): from 27 s (20 atoms, 144 k-points) to 79 s (32 atoms, 84 k-points) on 16 vCPUs (AMD EPYC), summing to 5.3 min.", "r²SCAN single point, 6 runs: from 28 s (4 atoms, 2,592 k-points) to 1.7 min (8 atoms, 1,512 k-points) on 4 vCPUs (AMD EPYC), summing to 5.9 min.", "Together these used 3.8 vCPU-hours.", "These runs were for 7 cuts of its faces together."]}}